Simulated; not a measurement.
{"property": "XPS core-level shifts at a defect", "host": "β-Si₃N₄", "formula": "Si3N4", "space_group": "P6_3/m", "defect": "Se on a site of N", "symbol": "Se_N(-3)", "charge": -3, "series": ["Core-level shifts of Se in β-Si₃N₄", "Core-level shifts of the host's atoms around a guest on a site of N in β-Si₃N₄"], "method": "Every value is calculated by DFT, and not measured, in the plane-wave PAW program VASP 6.6.1. The cell has 168 sites, on a lattice from r²SCAN in our DFT code, with one mean-value k-point, a cutoff of 410 eV and the PAW files N, Se_GW and Si_GW. The start is the lowest state of this charge in an earlier search of many sites, shapes and spins, in r²SCAN and HSE06. Its relaxation is in the meta-GGA r²SCAN, as a closed shell. That state's bonds, charges and core levels are used to choose at most three atoms, within 5.5 Å of the defect. On that structure, r²SCAN, the screened hybrid HSE06 and the GGA PBEsol give each one's binding energy as the difference of two total energies (ΔSCF), without and with a whole core hole. Its electron leaves the cell, the valence electrons relax, and the atoms and the other core electrons are held. The hole has no spin, and there is no spin–orbit coupling. Such an energy holds a constant of the PAW file, so only its shift is given, from a reference in the same supercell. Our own code aligns each cell with the perfect one by its far atoms' core levels, and takes out the potential of a charged defect's images, as Kumagai and Oba's point charges (Phys. Rev. B 89, 195205) in the crystal's calculated static permittivity. Bader charges are from critic2, with the smooth valence density summed in the whole density's basins, so they can differ from all-electron ones. The warm-ups start from neutral atoms' density, which in a charged cell draws a harmless warning from VASP's mixer (BRMIX).", "definitions": "A positive shift is to a higher binding energy. It's that between two peaks of one sample, with one Fermi level, in the limit of few defects. A defect that moves the Fermi level also moves all the peaks together, which isn't counted. A charged defect's own potential is counted, with no screening by free carriers or by a nearby defect of the other sign. The initial-state part is from the Kohn–Sham core level in the ground state, and the screening part is the rest, which is negative where the electrons screen the hole better than at the reference. The final state is the one that an SCF with a closed shell reached, and there are no satellites, widths or intensities. Few atoms lie beside a dilute defect, so a shift doesn't show that its peak could be seen. A small v is a vacancy.", "lab_check": "This method missed its lab check, whose mark was a mean miss of 25%. On 36 shifts of a host's atom with one or two known bonds changed, r²SCAN's mean miss was 0.63 eV, or 56% of the measured shifts' mean size (59% in HSE06 and 52% in PBEsol). Of the 34 that were measured at 0.3 eV or more, it gave 33 the right sign and 1 almost no shift, but it gave the smaller shift of Si–H in silicon the wrong sign. All are lines of O, C, Si, Ge or As, so no metal's line was checked, and none was measured at a lone defect in a bulk crystal. They are of the same bond at a surface, at an interface or in a film, where its strain, screening and charge differ. Our shift was too large in 13 of the 14 where our defect was charged (mostly O–H), and too small in 15 of the 22 where it was neutral. On 6 shifts between two forms of a guest, mostly in heavily doped or implanted samples, r²SCAN's mean miss was 2.55 eV (89%), with every sign right. Most of that miss is from two shifts in SiO₂ between forms of opposite charge, which it made about 2.5 times too large.", "known_error": "In our tests in r²SCAN, a cell about twice as large moved 35 shifts at 16 charged defects by a mean 0.02 eV (1.5% of their mean size) and at most 0.08, and 12 shifts at 6 neutral ones by a mean 0.04 eV (6%) and at most 0.15, at a deep defect in silicon. A cutoff of 600 eV with harder PAW files for the light elements moved 20 shifts by a mean 0.01 eV (0.7%). Like atoms' core levels in the perfect cells differ by up to 0.04 eV, and mostly by under 0.01, so a shift of under 0.1 eV means little. Searching 47 defects again, with three times the random moves, found a state that was over 0.1 eV lower at 5 of their 154 stable charges (3%), all in oxides.", "notes": ["In our tests on a few gas molecules, the frozen core of this PAW file for Si made Si 2p shifts about 10% larger than all-electron ΔSCF's in PySCF with bonds to F or Cl, and about 20% with bonds to O."], "lines": [{"line": "Se 3d", "atom": "Se1", "which": "the defect's own Se", "neighbours_in_r²SCAN": "5 Si at 2.30 to 2.90 Å and 6 N at 2.67 to 2.93 Å", "Bader_charge_in_r²SCAN_e": -1.25, "against": "the line of Se_N(+1) in the same crystal", "shift_eV": {"r²SCAN": -4.7, "HSE06": -4.73, "PBEsol": -4.44}, "agreement_between_methods": "The three methods agree on the sign. They span 0.29 eV, or 6% of their mean size.", "parts_in_r²SCAN_eV": {"initial_state": -4.29, "screening": -0.41}, "alignment_and_images_included_in_r²SCAN_eV": -1.68, "reference_sites_in_r²SCAN": [{"neighbours": "3 Si at 2.19 to 2.31 Å and 2 N at 2.71 Å", "Bader_charge_e": -1.35}]}, {"line": "Si 2p", "atom": "Si2", "which": "the Si whose bonds the defect changes most, or one of several such, which is on or near a site of its own, 1.2 Å from the nearest part of the defect", "neighbours_in_r²SCAN": "3 N at 1.93 to 2.00 Å, 1 Se at 2.30 Å and 2 Si at 2.47 Å", "Bader_charge_in_r²SCAN_e": 2.3, "against": "the line of Si in the perfect crystal", "shift_eV": {"r²SCAN": -2.68, "HSE06": -2.56, "PBEsol": -2.53}, "agreement_between_methods": "The three methods agree on the sign. They span 0.15 eV, or 6% of their mean size.", "parts_in_r²SCAN_eV": {"initial_state": -1.8, "screening": -0.88}, "alignment_and_images_included_in_r²SCAN_eV": -1.16, "reference_sites_in_r²SCAN": [{"neighbours": "4 N at 1.73 to 1.74 Å", "Bader_charge_e": 3.08}]}, {"line": "N 1s", "atom": "N14", "which": "of the N at and around the defect, the one with the largest initial-state shift, which is on or near a site of its own, 2.9 Å from the nearest part of the defect", "neighbours_in_r²SCAN": "3 Si at 1.69 to 2.00 Å", "Bader_charge_in_r²SCAN_e": -2.27, "against": "the line of N on the same kind of site in the perfect crystal", "shift_eV": {"r²SCAN": -2.57, "HSE06": -2.57, "PBEsol": -2.46}, "shift_from_the_mean_line_of_all_its_sites_eV": {"r²SCAN": -2.47, "HSE06": -2.47, "PBEsol": -2.37}, "agreement_between_methods": "The three methods agree on the sign. They span 0.11 eV, or 4% of their mean size.", "parts_in_r²SCAN_eV": {"initial_state": -2.19, "screening": -0.38}, "alignment_and_images_included_in_r²SCAN_eV": -1.13, "reference_sites_in_r²SCAN": [{"is_this_atom's": true, "share": 0.75, "neighbours": "3 Si at 1.73 to 1.74 Å", "Bader_charge_e": -2.31, "shift_from_the_mean_eV": 0.1}, {"share": 0.25, "neighbours": "3 Si at 1.73 Å", "Bader_charge_e": -2.31, "shift_from_the_mean_eV": -0.3}]}], "structure_in_r²SCAN": {"shape": "One Se lies between the sites, with 5 Si at 2.30 to 2.90 Å and 6 N at 2.67 to 2.93 Å. A 3-fold site of N is empty, 2.26 Å from the Se. Of the host's other atoms, these have drawn together: Si–Si from 3.05 to 2.47 Å and Si–Si from 3.05 to 2.47 Å. The empty site of N is of kind 1 of 2, which has 3 Si at 1.73 to 1.74 Å in the perfect crystal.", "largest_force_eV_per_Å": 0.01, "triplet_above_the_closed_shell_at_this_structure_and_k_point_eV": 1.88, "nearest_and_most_shifted_atoms": {"columns": "atom, x, y and z (Å from the defect's middle), Bader charge (e), and initial-state shift (eV; N 1s, Se 3d and Si 2p) from its own site in the perfect crystal, or for one of the defect's own atoms from its reference", "rows": ["Se1 0.521 -1.005 0.003 -1.25 -4.29", "Si2 -1.420 0.231 0.001 +2.30 -1.80", "Si3 0.113 1.436 -1.515 +1.87 -2.30", "Si4 0.113 1.435 1.514 +1.87 -2.30", "Si5 2.498 0.308 0.000 +2.99 -1.33", "N6 -3.164 1.058 0.003 -2.27 -1.58", "N7 3.161 -1.397 -0.001 -2.29 -1.45", "N8 -1.000 -3.314 -0.003 -2.30 -1.41", "Si9 0.692 -3.807 -0.002 +3.05 -1.02", "N10 0.434 3.204 1.478 -2.31 -1.34", "N11 0.434 3.205 -1.484 -2.31 -1.34", "N12 1.886 1.002 -1.530 -2.29 -1.78", "N13 1.887 1.003 1.529 -2.29 -1.78", "N14 -1.998 -0.970 -1.489 -2.27 -2.19", "N15 -2.001 -0.968 1.490 -2.27 -2.19", "N16 1.585 -3.435 1.459 -2.32 -1.23", "N17 -0.540 0.979 -3.070 -2.34 -1.78", "N18 -0.541 0.981 3.069 -2.34 -1.78"]}, "references": {"Se_N(+1)": "One Se lies 0.65 Å from a 3-fold site of N, with 3 Si at 2.19 to 2.31 Å and 2 N at 2.71 Å. Of the host's other atoms, these have drawn together: N–Si from 3.11 to 2.13 Å. The site of N that holds Se is of kind 1 of 2, which has 3 Si at 1.73 to 1.74 Å in the perfect crystal."}, "primitive_cell_Å": ["0.0000 0.0000 -2.9061", "3.8027 -6.5865 0.0000", "-7.6055 0.0000 0.0000"], "supercell_matrix": [[0, 2, 1], [0, 1, -1], [-4, -1, 0]], "nearest_image_Å": 13.2}, "run_times": ["r²SCAN relaxation in VASP, with core levels and a triplet's single point, 2 runs (168 atoms): 672 to 921 s each on 16 vCPUs (AMD EPYC, Intel Xeon).", "r²SCAN relaxation of the perfect cell in VASP, with core levels and Bader charges (168 atoms): 447 s on 16 vCPUs (AMD EPYC).", "r²SCAN single point in VASP, and its Bader charges in critic2, 3 runs (168 atoms): 255 to 332 s each on 16 vCPUs (AMD EPYC).", "r²SCAN single points without a core hole and with each, in VASP, from a semilocal warm-up, 4 runs (168 atoms): 382 to 1,368 s each on 16 vCPUs (AMD EPYC).", "HSE06 single point without a core hole, in VASP, from a semilocal warm-up, 3 runs (168 atoms): 661 to 985 s each on 16 vCPUs (AMD EPYC, Intel Xeon).", "HSE06 single point with a core hole, in VASP, from a semilocal warm-up, 7 runs (168 atoms): 657 to 1,168 s each on 16 vCPUs (AMD EPYC, Intel Xeon).", "PBEsol single points without a core hole and with each, in VASP, from a semilocal warm-up, 4 runs (168 atoms): 148 to 345 s each on 16 vCPUs (AMD EPYC, Intel Xeon).", "PBEsol single point without a core hole, in VASP, from a semilocal warm-up (168 atoms): 168 s on 16 vCPUs (AMD EPYC)."]}